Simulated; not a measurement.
{"formula": "Ba3Sc2MoO9", "space_group": "P-3m1", "property": "Seebeck coefficient against doping and temperature", "of": {"carriers": "holes"}, "method": {"name": "Boltzmann equation at a constant relaxation time, on r²SCAN's bands with spin–orbit coupling", "program": "The DFT code and BoltzTraP2 26.3.1", "known_error": "In our only tests with gaps over 1 eV in r²SCAN, on three oxides and TiCoSb, whose gaps reach 2.2 eV, it fell short of all 14 measured coefficients, typically by a third."}, "notes": ["BoltzTraP2 interpolated the bands from 99 k-points that symmetry leaves distinct, and misses further points near the edges by about 1 meV.", "Each mass is that of one parabolic band with as many holes and the same conductivity or Seebeck coefficient.", "The values without an axis are for grains of all orientations side by side.", "While one sign of carrier conducts, the coefficient depends on how the relaxation time changes with energy, and not on its length. The second set of values has scattering in proportion to the density of states, which in doped crystals missed measurements by more, nearly always falling short, and sometimes had the wrong sign.", "Doping only moves the Fermi level in the static crystal's bands, which is crude at 10²¹ per cm³. Phonon drag and polarons are left out, and whether the crystal can be so doped or so heated isn't calculated.", "The remaining notes are on the crystal's structure and ground state.", "The gap in r²SCAN is typically 20 to 30% too narrow, by our tests."], "caution": "Some of these results are doubtful; see the notes after them.", "values": {"net_doping_per_cm3": [1e+18, 1e+19, 1e+20, 1e+21], "seebeck_coefficient_microvolt_per_K": {"300 K": [702, 505, 318, 161], "600 K": [812, 614, 416, 224], "900 K": [850, 652, 454, 257]}, "seebeck_coefficient_with_scattering_by_density_of_states_microvolt_per_K": {"300 K": [540, 344, 164, 76], "600 K": [715, 517, 324, 169], "900 K": [804, 606, 409, 229]}, "seebeck_coefficient_by_axis_microvolt_per_K": {"a": {"300 K": [703, 506, 320, 165], "600 K": [816, 618, 420, 228], "900 K": [853, 654, 456, 259]}, "c": {"300 K": [695, 498, 307, 134], "600 K": [784, 585, 388, 195], "900 K": [830, 632, 434, 239]}}, "conductivity_over_relaxation_time_1e18_per_ohm_m_s": {"300 K": [0.012, 0.12, 1.2, 10], "600 K": [0.0096, 0.096, 0.95, 9.1], "900 K": [0.0085, 0.085, 0.84, 8.2]}, "conductivity_over_relaxation_time_by_axis_1e18_per_ohm_m_s": {"a": {"300 K": [0.015, 0.15, 1.5, 13], "600 K": [0.013, 0.13, 1.2, 12], "900 K": [0.011, 0.11, 1.1, 11]}, "c": {"300 K": [0.0053, 0.053, 0.52, 4.4], "600 K": [0.0036, 0.036, 0.35, 3.2], "900 K": [0.0028, 0.028, 0.28, 2.6]}}, "fermi_level_below_the_valence_band_top_eV": {"300 K": [-0.13, -0.07, 0.0, 0.07], "600 K": [-0.34, -0.22, -0.1, 0.03], "900 K": [-0.57, -0.39, -0.21, -0.03]}, "conductivity_mass_in_electron_masses": {"300 K": [2.3, 2.3, 2.4, 2.7], "600 K": [2.9, 2.9, 3.0, 3.1], "900 K": [3.3, 3.3, 3.3, 3.4]}, "seebeck_mass_in_electron_masses": {"300 K": [5.0, 5.1, 5.5, 6.7], "600 K": [5.9, 5.9, 5.9, 5.9], "900 K": [5.3, 5.3, 5.3, 5.2]}, "highest_power_factor_over_relaxation_time_1e10_W_per_m_K2_s": {"300 K": 27, "600 K": 46, "900 K": 54}, "doping_at_that_power_factor_per_cm3": {"300 K": 1e+21, "600 K": 1e+21, "900 K": 1e+21}, "seebeck_coefficient_at_that_power_factor_microvolt_per_K": {"300 K": 161, "600 K": 224, "900 K": 257}, "gap_of_these_bands_eV": 2.23}, "structure": {"cell": {"a": 5.819, "c": 7.14}, "sites": [["Ba", "1a", 0, 0, 0], ["Ba", "2d", "1/3", "2/3", 0.326], ["Sc", "2d", "1/3", "2/3", 0.8433], ["Mo", "1b", 0, 0, 0.5], ["O", "3e", 0.5, 0, 0], ["O", "6i", 0.157, 0.843, 0.6545]], "relaxed_in": "r²SCAN", "starting_structure": "a guess, made by putting other elements into another crystal's structure, and relaxing or resizing it with learned potentials"}, "ground_state": {"method": "r²SCAN", "program": "dft", "energy_above_hull_meV_per_atom": 0, "magnetic_order": "none"}, "notes_on_the_results": {"notes": ["The bands have a gap of 2.23 eV, against a gap of 2.24 eV without spin–orbit coupling.", "Within 0.3 eV of their top, the valence bands have maxima at A (one valley), at A (one valley, 0.04 eV lower) and at A (one valley, 0.07 eV lower). Valleys with a barrier of under 15 meV between them count as one.", "The highest power factor is sought among the dopings of 10¹⁷ to 10²¹ per cm³ that give the coefficient the carriers' own sign, and leave the Fermi level within 0.5 eV of the gap. At 300, 600 and 900 K it is still rising at one of those limits."]}, "run_times": {"this_property": ["r²SCAN+SOC single point with band energies, 2 runs (15 atoms, 4×4×4 k-mesh): 13 s (bands at 31 k-points) and 27 s (bands at 104 k-points) on 16 vCPUs (AMD EPYC).", "BoltzTraP2, band interpolation and Boltzmann transport (15 atoms, 12 bands, 99 irreducible k-points): 3 s on 4 vCPUs (AMD EPYC).", "BoltzTraP2, band interpolation and search for valleys (15 atoms, 12 bands, 99 irreducible k-points): 1 s on 4 vCPUs (AMD EPYC).", "Together these used 11 vCPU-minutes."]}}